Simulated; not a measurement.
{"formula": "Rb2Cu2CrTe4", "space_group": "C2/m", "property": "magnetic ground state among collinear orders", "method": {"name": "r²SCAN+rVV10", "program": "dft", "known_error": "On metals of V to Ni other than oxides and halides in our tests, it told rightly whether a magnet has a net moment or is an antiferromagnet in 82 of 96, made strong magnets' net moments 14% too large on average, and gave moments to 13 of 22 that have no magnetic order. Its competing phases and elements may have used any of our builds. Put on one zero, their energies agreed within 0.13 meV per atom in nine of ten, but about one magnetic run in fifty ended in another state."}, "notes": ["The moments are spins alone, and a site's is that within a sphere whose radius is about 0.4 of its atom's shortest bond.", "A label such as Te1 counts that element's sites, in the structure's order.", "The values with spin–orbit coupling rest on a further run, with no atom moved and the spins started along c. All the others leave it out.", "Plain r²SCAN's moments in the antiferromagnetic metals that we tested were about right where the measured ones are large, but 1 to 2 μB too high where those are about 2 μB or less. Plain r²SCAN also gives moments, small or large, to many metals that have no magnetic order."], "caution": "Some of these results are doubtful; see the notes after them.", "structure": {"cell": {"a": 15.531, "b": 4.08, "c": 8.433, "beta": 109.3}, "sites": [["Rb", "4i", 0.1304, 0, 0.5604], ["Cu", "4i", 0.3053, 0, 0.0127], ["Cr", "2a", 0, 0, 0], ["Te", "4i", 0.1886, 0, 0.1744], ["Te", "4i", 0.4786, 0, 0.2068]], "relaxed_in": "r²SCAN+rVV10", "starting_structure": "a calculated one from the Alexandria database"}, "values": {"magnetic_order": "antiferromagnetic", "kind_of_order_is_decided_in_this_method": false, "net_moment_μB_per_formula_unit": 0.0, "site_moments_μB": {"Cr": [3.19, -3.19], "Te1": [0.05, -0.05], "Te2": [0.09, -0.09]}, "with_spin_orbit": {"sizes_of_spin_moments_μB": {"Cr": 3.2}}, "without_it_on_the_same_k_points": {"sizes_of_spin_moments_μB": {"Cr": 3.19}}, "list_of_orders": [{"order": "the ground state's order (spins opposed in none of the Cr–Cr pairs at 4.08 Å, none at 8.03 Å and all at 8.43 Å)", "energy_meV_per_magnetic_atom": -0.6}, {"order": "spins opposed in none of the Cr–Cr pairs at 4.08 Å, none at 8.03 Å and half at 8.43 Å", "energy_meV_per_magnetic_atom": -0.3}, {"order": "parallel spins", "energy_meV_per_magnetic_atom": 0}, {"order": "spins opposed in none of the Cr–Cr pairs at 4.08 Å, all at 8.03 Å and none at 8.43 Å", "energy_meV_per_magnetic_atom": 3.9}, {"order": "spins opposed in all of the Cr–Cr pairs at 4.08 Å, half at 8.03 Å and all at 8.43 Å", "energy_meV_per_magnetic_atom": 36}]}, "ground_state": {"method": "r²SCAN+rVV10", "program": "dft", "energy_above_hull_meV_per_atom": 2}, "notes_on_the_results": {"notes": ["By their coarse meshes of k-points, the list's energies can be several meV off.", "The magnetic order is undecided, since the lowest states are too close to rank with confidence. One of them has a net moment of 2.9 μB per formula unit, and the values are for another. Spins are parallel out to 8.16 Å, and opposed in all of the Cr–Cr pairs at 8.43 Å and in all at 9.37 Å. The spins form alternating (001) layers, 8.0 Å apart.", "This is the lowest state found from eight collinear starts. The list's distances and energies, per Cr, are from rougher runs with fewer k-points, on the structure relaxed from parallel spins. With the full k-points, and relaxed only where that promised a gain, this state lies 0.6 meV per Cr below parallel spins. Relaxing this order promised next to no gain, so its structure is the one to which the parallel start relaxed. The list leaves out further states, from +4.1 up."]}}